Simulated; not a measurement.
{"formula": "Li2SrUTe4", "space_group": "P2/m", "property": "magnetic ground state among collinear orders", "method": {"name": "r²SCAN+rVV10", "program": "dft", "known_error": "On compounds of Ce, Yb and the actinides in our tests, it told rightly whether a magnet has a net moment or is an antiferromagnet in 29 of 41, and gave moments to 30 of 43 that have no magnetic order. Its competing phases and elements may have used any of our builds. Put on one zero, their energies agreed within 0.13 meV per atom in nine of ten, but about one magnetic run in fifty ended in another state."}, "notes": ["The moments are spins alone, and a site's is that within a sphere whose radius is about 0.4 of its atom's shortest bond.", "A label such as Te1 counts that element's sites, in the structure's order.", "The values with spin–orbit coupling rest on a further run, with no atom moved and the spins started along c. All the others leave it out. A small change in an actinide's spin doesn't show that the coupling matters little.", "A partly filled 5f shell has several states in r²SCAN, and a calculation can end in one that is up to 0.1 eV per atom above the lowest, with another gap and another ranking of the magnetic orders.", "The moments on uranium are the spins alone, without the orbital moment, which opposes the spin and is usually as large or larger. The real moments on uranium, and their order, may be quite different, or they may vanish."], "caution": "Some of these results are doubtful; see the notes after them.", "values": {"magnetic_order": "antiferromagnetic", "kind_of_order_is_decided_in_this_method": true, "net_moment_μB_per_formula_unit": 0.0, "site_moments_μB": {"U": [2.16, -2.16], "Te1": [0.06, -0.06]}, "with_spin_orbit": {"sizes_of_spin_moments_μB": {"U": 2.02}}, "without_it_on_the_same_k_points": {"sizes_of_spin_moments_μB": {"U": 2.17}}, "list_of_orders": [{"order": "the ground state's order (spins opposed in all of the U–U pairs at 4.46 Å, none at 7.47 Å and all at 7.78 Å)", "energy_meV_per_magnetic_atom": -3.1}, {"order": "spins opposed in all of the U–U pairs at 4.46 Å, none at 7.47 Å and none at 7.78 Å", "energy_meV_per_magnetic_atom": -2.8}, {"order": "spins opposed in none of the U–U pairs at 4.46 Å, all at 7.47 Å and none at 7.78 Å", "energy_meV_per_magnetic_atom": -2.5}, {"order": "parallel spins", "energy_meV_per_magnetic_atom": 0}]}, "structure": {"cell": {"a": 7.447, "b": 4.478, "c": 7.801, "beta": 110.07}, "sites": [["Li", "1a", 0, 0, 0], ["Li", "1f", 0, 0.5, 0.5], ["Sr", "1e", 0.5, 0.5, 0], ["U", "1g", 0.5, 0, 0.5], ["Te", "2m", 0.2394, 0, 0.7237], ["Te", "2n", 0.24, 0.5, 0.2604]], "relaxed_in": "r²SCAN+rVV10", "starting_structure": "a calculated one from the Alexandria database"}, "ground_state": {"method": "r²SCAN+rVV10", "program": "dft", "energy_above_hull_meV_per_atom": 69}, "notes_on_the_results": {"notes": ["By their coarse meshes of k-points, the list's energies can be several meV off.", "Spins are opposed in all of the U–U pairs at 4.48 Å. The spins form alternating (011) layers, 3.8 Å apart.", "This is the lowest state found from nine collinear starts. The list's distances and energies, per U, are from rougher runs with fewer k-points, on the structure relaxed from parallel spins. With the two compared states relaxed and with the full k-points, this state lies 1.7 meV per U below parallel spins. The list leaves out further states, from +0.6 up. In the list, the states at −2.5 and 0 are metals.", "In r²SCAN+rVV10, a gap as narrow as this crystal's is often half the real one, or less."]}}